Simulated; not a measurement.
{"formula": "Y5AgAl4", "space_group": "P4/mmm", "property": "relaxed structure and formation energy", "method": {"name": "r²SCAN", "program": "dft", "known_error": "On alloys and other crystals with few anions or none in our tests, it missed measured formation enthalpies by 0.05 eV per atom and volumes by 1.5% on average. Its competing phases and elements may have used any of our builds. Put on one zero, their energies agreed within 0.13 meV per atom in nine of ten, but about one magnetic run in fifty ended in another state."}, "notes": ["A learned potential took the relaxation's first steps, and DFT finished it. No distortion of lower symmetry was looked for, except any that an order of spins or orbitals brings, so the crystal may be unstable against one.", "The hull is built from a list of measured and predicted phases of these elements, in the same method. Most of those were relaxed by a learned potential and then loosely by DFT, which in a few left the potential's cell as it was.", "In our tests the cohesive energies of 22 transition metals missed by 0.4 eV per atom on average, and a compound carries its elements' errors in proportion.", "The states at the Fermi level are averaged over about 0.1 eV.", "A label such as Y1 counts that element's sites, in the structure's order.", "The formation energy is relative to hcp Y (ferromagnetic in r²SCAN, unlike the real metal; the moments lower that metal by about 40 meV per Y atom), fcc Ag and fcc Al.", "Our list of phases has no other structure of this formula, so none was compared."], "structure": {"cell": {"a": 3.595, "c": 18.213}, "sites": [["Y", "1a", 0, 0, 0], ["Y", "2g", 0, 0, 0.1983], ["Y", "2g", 0, 0, 0.3984], ["Ag", "1d", 0.5, 0.5, 0.5], ["Al", "2h", 0.5, 0.5, 0.0988], ["Al", "2h", 0.5, 0.5, 0.2987]], "relaxed_in": "r²SCAN", "before_relaxation": {"source": "a calculated one from the Alexandria database", "space_group": "P4/mmm", "cell": {"a": 3.583, "c": 18.421}, "sites": [["Y", "1a", 0, 0, 0], ["Y", "2g", 0, 0, 0.1976], ["Y", "2g", 0, 0, 0.3969], ["Ag", "1d", 0.5, 0.5, 0.5], ["Al", "2h", 0.5, 0.5, 0.0987], ["Al", "2h", 0.5, 0.5, 0.2982]]}}, "values": {"formation_energy_eV_per_atom": -0.415, "energy_above_hull_meV_per_atom": 33, "cohesive_energy_eV_per_atom": 4.2, "band_gap_eV": 0.0, "states_at_fermi_level_per_eV_per_atom": 0.52, "unenhanced_sommerfeld_coefficient_mJ_per_K2_per_mol_of_atoms": 1.24, "density_g_per_cm3": 4.66, "volume_Å3_per_atom": 23.54, "magnetic_order": "none", "dimensions_of_bonding": 3, "is_polar": false, "nearest_neighbours_Å": {"Y–Al": 3.11, "Y–Ag": 3.14}, "neighbours": {"Y1": "8 Al at 3.11 Å and 6 Y (4 at 3.59 and 2 at 3.61 Å)", "Y2": "8 Al (4 at 3.12 and 4 at 3.13 Å) and 6 Y (4 at 3.59, 1 at 3.61 and 1 at 3.65 Å)", "Y3": "4 Al at 3.12 Å, 4 Ag at 3.14 Å and 6 Y (4 at 3.59, 1 at 3.65 and 1 at 3.70 Å)", "Ag": "8 Y at 3.14 Å and 4 Ag at 3.59 Å", "Al1": "8 Y (4 at 3.11 and 4 at 3.12 Å) [cube]", "Al2": "8 Y (4 at 3.12 and 4 at 3.13 Å)"}, "shortest_distances_of_other_pairs_Å": {"Al–Al": 3.59, "Ag–Al": 3.67}, "lowest_mixture_of_other_formulas": [{"formula": "YAl", "space_group": "Pbcm", "share_of_atoms": 0.8, "formation_energy_eV_per_atom": -0.479, "structure_is_by_analogy": true}, {"formula": "YAg", "space_group": "Pm-3m", "share_of_atoms": 0.2, "formation_energy_eV_per_atom": -0.323, "structure_is_from": "the Materials Project"}], "energy_above_that_mixture_meV_per_atom": 33}, "notes_on_the_results": {"notes": ["The relaxed crystal is itself among the listed phases, one from Alexandria.", "No lower state came from starting with parallel or opposed spins."]}, "run_times": {"relaxation_and_ground_state": ["The learned potential PET-MAD, first guess at the structure, which DFT may not use (10 atoms): 7 s on 4 vCPUs (AMD EPYC).", "r²SCAN single point, 11 runs: from 8 s (10 atoms, 196 k-points, light settings) to 30 s (20 atoms, 64 k-points, spin-polarised, light settings) on 4 vCPUs (AMD EPYC), summing to 3.1 min.", "r²SCAN single point, 3 runs (20 atoms, spin-polarised, light settings): from 14 s (81 k-points) to 18 s (98 k-points) on 16 vCPUs (AMD EPYC), summing to 48 s.", "r²SCAN relaxation (10 atoms, 162 k-points, 4 steps): 9 s on 16 vCPUs (AMD EPYC).", "r²SCAN single point with band energies (10 atoms, 256 k-points, bands at 124 k-points): 8 s on 16 vCPUs (AMD EPYC).", "Together these used 30 vCPU-minutes."]}}